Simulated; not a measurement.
{"formula": "C15H17N3O2", "space_group": "P2_1", "property": "Bader charges", "method": {"name": "r²SCAN+rVV10, with Bader's analysis of the density", "program": "our DFT code", "known_error": "In our tests on over 100 crystals, our DFT code's and VASP's mean charges of an element differed by 0.01 e in the median, and by about 0.3 e at most, in perchlorates, where our DFT code's match a calculation with all the electrons."}, "notes": ["Sites are numbered by element in the order of the structure's list, and are given only where an element's atoms differ by 0.05 e or more.", "A Bader charge is not an oxidation state: in a salt it's usually smaller, and in an alloy it also counts how the atoms share the space.", "Our own script averages the atoms' charges, and gives any maximum of the density on a bond between two like atoms of a non-metal or metalloid to those atoms.", "The remaining notes are on the crystal's structure and ground state.", "In a crystal of molecules, the gap in r²SCAN+rVV10 was typically 35 to 45% narrower than by G₀W₀ in our tests."], "values": {"mean_charges_e": {"C": 0.31, "H": 0.06, "O": -1.24, "N": -1.03}, "charges_of_unlike_sites_e": {"C1": -0.05, "C2": -0.04, "C3": -0.04, "C4": -0.02, "C5": 0.36, "C6": -0.05, "C7": -0.05, "C8": 1.99, "C9": 0.37, "C10": 1.5, "C11": -0.04, "C12": 0.37, "C13": 0.02, "C14": 0.29, "C15": 0.02, "H1": 0.05, "H2": 0.07, "H3": 0.05, "H4": 0.05, "H5": 0.06, "H6": 0.08, "H7": 0.02, "H8": 0.12, "H9": 0.04, "H10": 0.03, "H11": 0.07, "H12": 0.07, "H13": 0.04, "H14": 0.12, "H15": 0.01, "H16": 0.05, "H17": 0.03, "N1": -1.25, "N2": -0.88, "N3": -0.96}, "mean_basin_volumes_Å3": {"C": 9.1, "H": 6.3, "O": 18.2, "N": 10.4}}, "structure": {"cell": {"a": 6.821, "b": 10.119, "c": 9.127, "beta": 94.59}, "sites": [["C", "2a", 0.009, 0, 0.2012], ["C", "2a", 0.0156, 0.921, 0.3261], ["C", "2a", 0.0531, 0.4688, 0.5445], ["C", "2a", 0.0694, 0.6273, 0.7969], ["C", "2a", 0.0845, 0.7118, 0.9341], ["C", "2a", 0.1265, 0.5966, 0.5403], ["C", "2a", 0.1354, 0.6748, 0.6662], ["C", "2a", 0.1318, 0.1452, 0.8794], ["C", "2a", 0.2531, 0.308, 0.0667], ["C", "2a", 0.3854, 0.3649, 0.9582], ["C", "2a", 0.3811, 0.2382, 0.1885], ["C", "2a", 0.3807, 0.0845, 0.7073], ["C", "2a", 0.396, 0.1514, 0.5594], ["C", "2a", 0.4942, 0.3443, 0.7145], ["C", "2a", 0.4927, 0.2826, 0.5851], ["H", "2a", 0.0493, 0.4077, 0.4467], ["H", "2a", 0.0652, 0.9633, 0.101], ["H", "2a", 0.0745, 0.8217, 0.3221], ["H", "2a", 0.1332, 0.8114, 0.9071], ["H", "2a", 0.1756, 0.6348, 0.4385], ["H", "2a", 0.193, 0.6685, 0.0148], ["H", "2a", 0.1926, 0.7747, 0.6632], ["H", "2a", 0.18, 0.3932, 0.112], ["H", "2a", 0.2486, 0.1619, 0.5036], ["H", "2a", 0.2918, 0.207, 0.2757], ["H", "2a", 0.2832, -0.0006, 0.6997], ["H", "2a", 0.4539, 0.1521, 0.1456], ["H", "2a", 0.4331, 0.83, 0.5014], ["H", "2a", 0.4337, 0.9374, 0.2596], ["H", "2a", 0.4919, 0.3077, 0.2341], ["H", "2a", 0.474, 0.5543, 0.2445], ["H", "2a", 0.4808, 0.0894, 0.4893], ["O", "2a", 0.0241, 0.0522, 0.8373], ["O", "2a", 0.4768, 0.4679, 0.9821], ["N", "2a", 0.0987, 0.2248, 0.9948], ["N", "2a", 0.2953, 0.1755, 0.8076], ["N", "2a", 0.3982, 0.2942, 0.832]], "relaxed_in": "r²SCAN+rVV10", "starting_structure": "a measured one from the Crystallography Open Database"}, "ground_state": {"method": "r²SCAN+rVV10", "program": "our DFT code", "energy_above_hull_meV_per_atom": 201, "magnetic_order": "none"}, "notes_on_the_results": {"notes": ["The remaining notes are on the crystal's structure and ground state.", "Its volume ends 6% smaller than in the measured structure from which it began. The calculation leaves out thermal and zero-point expansion."]}, "run_times": {"this_property": ["Our DFT code, r²SCAN+rVV10 single point with Bader charges (74 atoms, 72 k-points): 2.0 min on 16 vCPUs (Intel Xeon)."]}}